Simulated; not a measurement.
{"formula": "InTi4N3", "space_group": "P6_3/mmc", "property": "vacancy", "of": {"defect": "Ti vacancy", "site": ["Ti", "4e", 0, 0, 0.1492], "charge": 0}, "method": {"name": "r²SCAN supercell, relaxed in a fixed cell", "program": "dft", "known_error": "In 25 pure metals the vacancy's energy was 0.3 eV from the measured one on average and up to 1.1 eV off; no alloy or metallic compound was checked, and of magnetic compounds only two oxides, whose O vacancies were 0.3 and 0.9 eV too high."}, "notes": ["It is in a supercell of 144 atoms that repeats every 9.1 Å.", "In the compound the chemical potential of Ti is at most its element's, and wherever it is lower, the vacancy costs less by as much.", "An element's sites are numbered in the order in which the structure lists them."], "values": {"formation_energy_with_its_atom_put_in_its_element_eV": 3.14, "the_same_with_no_atom_moved_eV": 3.54, "element_as": "ω-Ti (space group P6/mmm, lower in r²SCAN than its usual form)", "change_of_net_moment_muB": 0.0}, "structure": {"cell": {"a": 3.02, "c": 23.909}, "sites": [["In", "2c", "1/3", "2/3", 0.25], ["Ti", "4e", 0, 0, 0.1492], ["Ti", "4f", "1/3", "2/3", 0.0523], ["N", "2a", 0, 0, 0], ["N", "4f", "1/3", "2/3", 0.6026]], "relaxed_in": "r²SCAN", "starting_structure": "a calculated one, made by putting other elements into a structure from the Materials Project or the Crystallography Open Database and relaxing it with the learned potential PET-OMat"}, "ground_state": {"method": "r²SCAN", "program": "dft", "energy_above_hull_meV_per_atom": 0, "magnetic_order": "none"}, "notes_on_the_results": {"notes": ["Of the sites that DFT relaxed, the cheapest is Ti1. The energy with no atom moved is rough, since it adds the gain by relaxing as found on the relaxation's coarser k-points.", "Relaxing moves the nearest atoms: 3 N by 0.06 Å outwards.", "The final run's finer k-points raised the vacancy's energy by 0.13 eV, which is included. A learned potential (PET-OMat) gave DFT its first guesses, and found no other low minimum by pushing the atoms around this vacancy. Also relaxed: Ti2, 0.43 eV higher (its largest move is Ti's 0.09 Å). That comparison is only on the relaxation's coarser k-points."]}, "run_times": {"this_property": ["Choice of a supercell: 1 s on 16 vCPUs (AMD EPYC).", "The learned potential PET-OMat, relaxations of a supercell with a vacancy (143 atoms, 2 defect positions): 32 s on 16 vCPUs (Intel Xeon).", "r²SCAN relaxation in a fixed cell, 3 runs (18 k-points): from 2.1 min (143 atoms, 5 steps) to 3.5 min (143 atoms, 6 steps) on 16 vCPUs (Intel Xeon), summing to 8.6 min.", "r²SCAN single point, 7 runs (143 atoms): from 1.8 min (18 k-points) to 7.0 min (147 k-points) on 16 vCPUs (Intel Xeon), summing to 23 min.", "r²SCAN single point, 2 runs (16 atoms): 6 s (162 k-points) and 34 s (1,323 k-points) on 4 vCPUs.", "Together these used 8.6 vCPU-hours.", "Its runs, timed or not, include those on the perfect crystal, but not any shared ones behind its element's energy."]}}